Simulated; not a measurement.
{"fragment": "CH3C(O)CHCO", "formula": "C4H4O2", "face": "Cu(111)", "about": "Part of a network of reactions for the thermal atomic layer deposition of Cu on itself. The slab was cut from the crystal at rev-vdW-DF2's lattice (a = 3.608 Å), and is 6.2 Å thick, with its lowest 50% of atoms held. In rev-vdW-DF2's tests of this slab with Cl, CO and an adatom, a finer k-mesh than the energies' moved an energy of adsorption by up to 0.02 eV (1.4%), a wider cell (where the site was the same) by 0.03 eV (2.2%), and more held layers by 0.04 eV (3.0%), where the percentages are of those energies' mean size.", "method": "Plane-wave PAW DFT. rev-vdW-DF2 made the structures and vibrations, from starts that learned potentials proposed, and r²SCAN+rVV10, optB88-vdW and RPBE are single points on those structures. optB88-vdW is close kin to rev-vdW-DF2, so their agreement shows little, and RPBE has no dispersion, so it binds large fragments too weakly. A star marks what is adsorbed. Each fragment is alone in its cell on a clean face, where a film that grows is crowded and rough. Energies are electronic, with no zero-point energy unless they say so. The slab is Cu64, with its lowest 32 atoms held, in a cell of 0.90 nm² by 25 Å, with a dipole correction. Its k-mesh is 2×2 shifted for structures and 4×4 shifted for energies, which are extrapolated from a Gaussian smearing of 0.2 eV. Each energy had a search for lower electronic states. rev-vdW-DF2's also tested for a magnet, and the other methods have spin only where it found one. Free molecules and solids were relaxed in rev-vdW-DF2 too, in cells and meshes of their own, and each method has one cutoff for them and the slab. Atoms count as bonded within 1.22 times the sum of their covalent radii plus 0.1 Å, and hollows of different stacking aren't told apart. Wavenumbers are with the slab held still, so by the reduced mass the stretch of a bond to one of its atoms is too low, by up to about half where that atom is much the lighter.", "search": "The learned potential PET-MAD relaxed 112 starts, which were made by docking it at random sites. It then tried 96 changes to the lowest. Another learned potential relaxed 144 more starts. DFT relaxed 5 of the proposed structures.", "known_errors": ["Against 9 binding energies of H, O and small molecules on Ru, Rh and Ir, derived from measurements, the mean absolute error was 0.33 eV (29% of the mean size) in rev-vdW-DF2, 0.49 (43%) in r²SCAN+rVV10, 0.33 (29%) in optB88-vdW and 0.29 (25%) in RPBE. In rev-vdW-DF2, all of them were too strong. RPBE's error is mostly that of NH₃ and two alkanes, which it binds too weakly or not at all. In rev-vdW-DF2, 7 differences between them of over 0.2 eV (0.61 on average) were 25% off, and 100% had the right sign. So rev-vdW-DF2 missed our pass mark (0.2 eV and 25%, with differences under 50% off and 85% right in sign). Trends between faces are barely tested. No measured case had a halogen, a precursor or a large ligand, or was on Mo or a compound.", "A random 75 early fragments were searched again, about three times as hard and from another seed. In rev-vdW-DF2 that found a state over 0.1 eV lower (3% of a mean formation energy) in 6 of them, by at most 0.8 eV. The larger ones among them had had about 50 to 65 starts on PET-MAD, where later ones have 112."], "adsorption_energy_eV": {"reaction": "CH3C(O)CHCO(g) → CH3C(O)CHCO*", "rev-vdW-DF2": -0.96, "r²SCAN+rVV10": -1.4, "optB88-vdW": -1.01, "RPBE": 0.23, "range": "1.63 eV, 181% of their mean size (0.44 eV without RPBE)", "signs": "differ, but only by RPBE's"}, "formation_energy_eV": {"reaction": "4 CH4(g) + 2 H2O(g) → CH3C(O)CHCO* + 8 H2(g)", "rev-vdW-DF2": 5.36, "r²SCAN+rVV10": 5.69, "optB88-vdW": 5.16, "RPBE": 6.97, "range": "1.81 eV, 31% of their mean size (0.53 eV without RPBE)", "signs": "agree"}, "desorption": {"about": "Whole, by detailed balance with an ideal gas, assuming that every collision sticks with no barrier, on 15 sites a nm². It may react sooner. The adsorbate's atoms vibrate harmonically on a rigid slab, with imaginary modes and those under 50 cm⁻¹ raised to that, which understates the entropy of what is loosely bound.", "°C": [200, 300, 400], "rev-vdW-DF2_zero_point_change_on_adsorbing_eV": 0.02, "free_energy_of_adsorption_at_10_Pa_eV": {"rev-vdW-DF2": [0.44, 0.73, 1.01], "r²SCAN+rVV10": [0.0, 0.29, 0.57], "optB88-vdW": [0.39, 0.68, 0.96]}, "log10_rate_constant_per_s": {"rev-vdW-DF2": [8.7, 10.3, 11.4], "r²SCAN+rVV10": [3.9, 6.4, 8.1], "optB88-vdW": [8.1, 9.8, 11.0], "range": [4.8, 3.9, 3.3]}, "unbound_at_this_structure_or_too_weakly_bound_for_a_rate_in": ["RPBE"]}, "in_rev-vdW-DF2": {"bonded": "O to 1 Cu (×2); C to 2 Cu", "bonds_to_the_slab_Å": {"O6–Cu(s)": [1.96], "C9–Cu(s)": [2.12, 2.12], "O10–Cu(s)": [1.98]}, "own_bonds_Å": {"C1–C5": 1.51, "C5–O6": 1.28, "C5–C7": 1.41, "C7–C9": 1.41, "C9–O10": 1.29}, "bader_charge_e": -0.89, "bader_charges_e": {"C1": 0.02, "C5": 0.77, "O6": -1.14, "C7": -0.05, "C9": 0.46, "O10": -1.05}, "work_function_eV": {"clean": 5.02, "with_it": 4.56}, "d_band_centre_of_the_bonded_atoms_when_clean_eV": -2.44, "largest_move_of_a_slab_atom_Å": 0.12, "wavenumbers_cm-1": "26 86 88 96 101 170 200 226 284 301 451 550 581 619 781 940 986 1006 1111 1194 1297 1345 1403 1420 1463 1465 2950 3004 3043 3053", "poses_and_their_eV_above_it_on_the_structures_mesh": [["O to 2 Cu; C to 1 Cu; O to 1 Cu", 0.0], ["O to 1 Cu (×2); C to 2 Cu", 0.0], ["O to 2 Cu; C to 1 Cu; O to 1 Cu", 0.02], ["O to 1 Cu (×2); C to 1 Cu", 0.06]], "structure_Å": "C1 0.00 0.00 4.30; H2 0.11 -1.09 4.37; H3 -0.62 0.36 5.13; H4 1.01 0.43 4.38; C5 -0.58 0.35 2.95; O6 0.12 -0.05 1.95; C7 -1.79 1.06 2.89; H8 -2.26 1.32 3.84; C9 -2.50 1.48 1.75; O10 -3.61 2.12 1.90; Cu(s) -0.26 0.18 0.04; Cu(s) -2.81 0.21 0.08; Cu(s) -1.55 2.38 0.08; Cu(s) -4.22 2.47 0.04"}, "run_times": ["a search for a fragment's poses with the learned potential PET-MAD (74 atoms): 778 s on 16 vCPUs (AMD EPYC).", "relaxations with a learned potential, and not DFT (74 atoms): 42 s on one shared H100.", "rev-vdW-DF2 relaxation of a slab, 6 runs (64 to 74 atoms): 33 to 397 s each on 16 vCPUs (AMD EPYC, Intel Xeon).", "rev-vdW-DF2 single point on a slab, with a search for lower electronic states, 4 runs (64 to 74 atoms): 22 to 346 s each on 16 vCPUs (AMD EPYC).", "r²SCAN+rVV10 single point on a slab, with a search for lower electronic states, 2 runs (64 to 74 atoms): 210 to 587 s each on 16 vCPUs (AMD EPYC, Intel Xeon).", "optB88-vdW single point on a slab, with a search for lower electronic states, 2 runs (64 to 74 atoms): 73 to 104 s each on 16 vCPUs (Intel Xeon).", "RPBE single point on a slab, with a search for lower electronic states, 2 runs (64 to 74 atoms): 50 to 66 s each on 16 vCPUs (AMD EPYC).", "rev-vdW-DF2 force constants of an adsorbate by finite differences in the DFT code, 2 runs (74 atoms): 444 to 1,017 s each on 16 vCPUs (AMD EPYC, Intel Xeon)."]}